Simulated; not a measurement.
{"formula": "TaVRu", "space_group": "P4/nmm", "property": "relaxed structure and formation energy", "method": {"name": "r²SCAN", "program": "dft", "known_error": "On magnetic metals in our tests, it missed measured formation enthalpies by 0.08 eV per atom and volumes by 2% on average. Its competing phases and elements may have used any of our builds. Put on one zero, their energies agreed within 0.13 meV per atom in nine of ten, but about one magnetic run in fifty ended in another state."}, "notes": ["A learned potential took the relaxation's first steps, and DFT finished it. No distortion of lower symmetry was looked for, except any that an order of spins or orbitals brings, so the crystal may be unstable against one.", "The values with spin–orbit coupling rest on a further run, with no atom moved and the spins started along c. All the others leave it out.", "The hull is built from a list of measured and predicted phases of these elements, in the same method. Most of those were relaxed by a learned potential and then loosely by DFT, which in a few left the potential's cell as it was.", "In our tests the cohesive energies of 22 transition metals missed by 0.4 eV per atom on average, and a compound carries its elements' errors in proportion.", "The states at the Fermi level are averaged over about 0.1 eV.", "The formation energy is relative to bcc Ta, bcc V and hcp Ru.", "Our list of phases has no other structure of this formula, so none was compared."], "caution": "Some of these results are doubtful; see the notes after them.", "structure": {"origin_choice": 2, "cell": {"a": 3.074, "c": 9.482}, "sites": [["Ta", "2c", 0.25, 0.25, 0.0971], ["V", "2c", 0.25, 0.25, 0.428], ["Ru", "2c", 0.25, 0.25, 0.736]], "relaxed_in": "r²SCAN", "before_relaxation": {"source": "a calculated one from the Alexandria database", "space_group": "P4/nmm", "origin_choice": 2, "cell": {"a": 3.096, "c": 9.511}, "sites": [["Ta", "2c", 0.25, 0.25, 0.0968], ["V", "2c", 0.25, 0.25, 0.4297], ["Ru", "2c", 0.25, 0.25, 0.7355]]}}, "values": {"formation_energy_eV_per_atom": -0.331, "energy_above_hull_meV_per_atom": 56, "cohesive_energy_eV_per_atom": 6.64, "band_gap_eV": 0.0, "states_at_fermi_level_per_eV_per_atom": 0.57, "unenhanced_sommerfeld_coefficient_mJ_per_K2_per_mol_of_atoms": 1.34, "density_g_per_cm3": 12.34, "volume_Å3_per_atom": 14.93, "magnetic_order": "ferromagnetic", "kind_of_order_is_decided_in_this_method": false, "net_moment_μB_per_formula_unit": 0.37, "formation_energy_with_spin_orbit_eV_per_atom": -0.337, "band_gap_with_spin_orbit_eV": 0.0, "states_at_fermi_level_with_spin_orbit_per_eV_per_atom": 0.55, "dimensions_of_bonding": 3, "is_polar": false, "nearest_neighbours_Å": {"V–V": 2.57, "V–Ru": 2.67, "Ta–Ru": 2.69}, "neighbours": {"Ta": "5 Ru (4 at 2.69 and 1 at 3.42 Å), 8 Ta (4 at 2.85 and 4 at 3.07 Å) and 1 V at 3.14 Å", "V": "8 V (4 at 2.57 and 4 at 3.07 Å), 5 Ru (4 at 2.67 and 1 at 2.92 Å) and 1 Ta at 3.14 Å", "Ru": "5 V (4 at 2.67 and 1 at 2.92 Å), 5 Ta (4 at 2.69 and 1 at 3.42 Å) and 4 Ru at 3.07 Å"}, "lowest_mixture_of_other_formulas": [{"formula": "Ta3VRu2", "space_group": "Cmmm", "share_of_atoms": 0.667, "formation_energy_eV_per_atom": -0.393, "structure_is_from": "our own calculations"}, {"formula": "V2Ru", "space_group": "I4/mmm", "share_of_atoms": 0.333, "formation_energy_eV_per_atom": -0.374, "structure_is_from": "OQMD"}], "energy_above_that_mixture_meV_per_atom": 56}, "notes_on_the_results": {"notes": ["The magnetic order is undecided, since the lowest states are too close to rank with confidence. DFT often gives a metal weak moments that the real one lacks, so this one's may not be real."]}, "run_times": {"relaxation_and_ground_state": ["The learned potential PET-OMat, first guess at the structure, which DFT may not use (6 atoms): 10 s on 4 vCPUs (AMD EPYC).", "r²SCAN single point, 7 runs: from 6 s (6 atoms, 384 k-points, light settings) to 36 s (6 atoms, 1,024 k-points, spin-polarised) on 4 vCPUs, summing to 2.0 min.", "r²SCAN single point, 2 runs (12 atoms, spin-polarised): 9 s (512 k-points) and 16 s (192 k-points, light settings) on 16 vCPUs.", "r²SCAN relaxation, 3 runs (spin-polarised): from 16 s (6 atoms, 1,024 k-points, 5 steps) to 38 s (12 atoms, 512 k-points, 5 steps) on 16 vCPUs (Intel Xeon), summing to 75 s.", "r²SCAN single point, 3 runs (spin-polarised, light settings): from 47 s (12 atoms, 196 k-points) to 2.1 min (6 atoms, 384 k-points) on 4 vCPUs, summing to 4.2 min.", "r²SCAN single point with band energies (6 atoms, 1,024 k-points, bands at 234 k-points, spin-polarised): 21 s on 16 vCPUs (Intel Xeon).", "r²SCAN single point with density of states (6 atoms, 200 k-points, 1,600-point k-mesh for the density of states, spin-polarised): 21 s on 4 vCPUs (Intel Xeon).", "r²SCAN+SOC single point with density of states (6 atoms, 200 k-points, 1,600-point k-mesh for the density of states): 33 s on 16 vCPUs (Intel Xeon).", "Together these used 68 vCPU-minutes."]}}